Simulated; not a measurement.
{"subject": "Segregation of Cu to the coincidence interface of Al(111) with Al2-terminated α-Al2O3(0001)", "series": ["Guests at the coincidence interface of Al(111) with Al2-terminated α-Al2O3(0001), in which the guest changes", "Cu at the interfaces of Al (fcc), in which the other material or the faces that meet changes"], "method": "Plane-wave PAW r²SCAN in our DFT code, at a cutoff of 540 eV, with no spin–orbit coupling, zero-point energy or entropy. The periodic cell has 160 sites and one guest for every 0.83 nm² of the interface, 9.8 Å from its images. Its size is fixed, and its second interface, whose atoms are held, is 13.8 Å away across the Al. The learned potential PET-MAD proposed forms at the interface from 17 starts. r²SCAN relaxed 4 of those forms, mostly the likeliest to be lowest. The perfect crystal, in a cell of 256 sites, was searched likewise. The starts had the guest both on sites and in holes, and an atom that it replaces goes to the perfect crystal. A guest beside a vacancy wasn't tried, and a large one may lie lower there. Nor was it tried on the sites of the Al2O3 or inside that, where it may lie lower. Relaxations ran to 0.015 eV/Å, looser than the program's default, on 6 k-points with a Gaussian smearing of 0.25 eV. Each energy is a single point on 31 k-points, at a smearing of 0.15 eV, with a search for lower electronic states, extrapolated to no smearing. In those the program solves a few k-points and interpolates to the rest, which isn't its default, and the search's trials take a coarser mesh. The other cells' meshes are about as dense. The other methods are such single points on r²SCAN's lowest structures, scaled to their own volume of Al: PBEsol (510 eV, lengths × 1.0048) and RPBE (510 eV, lengths × 1.0177). Neighbours are an element's atoms up to 1.25 times as far as its nearest. A Bader charge is left out where the program warned that the basins are ill-defined. A segregation energy is a form's energy less that of the guest's lowest form in the perfect crystal, so a negative one means that the interface binds it. Whether the guest would dissolve or precipitate isn't tested.", "known_errors": "In our tests on 6 cases at interfaces, twice the area moved the lowest segregation energy by 0.04 eV on average (8% of the mean size, and at most 0.11 eV), and the change in the work of separation by 0.07 eV on average (8% of the mean size, and at most 0.18 eV). Harder searches on other potentials found a form over 0.05 eV lower, in the bulk or at the interface, in none of 20 random cases, and on the faces in 4 of 20. None of those tests had a compound wire or SiO2. ", "lab_check": "Too few measurements could be compared to pass or fail our segregation energies at interfaces. Against the only one, a loosely measured enthalpy at Al's interface with Al₂O₃, r²SCAN bound the guest too weakly, by 57% of the measured size.", "clean_interface": {"method": "r²SCAN", "surface_cells_of_wire_and_partner": [3, 1], "angle_between_their_shortest_lattice_vectors_deg": 30.0, "wire_strain_percent": 0, "partner_principal_strains_percent": [2.8, 2.8], "wire_thickness_A": 13.8, "partner_thickness_A": 11.2, "wire_atoms_in_a_full_layer": 12, "wire_atoms_added_at_the_interface": 0, "wires_outer_layers": [{"atoms": 12, "spacing_from_the_partners_first_layer_A": 2.05}], "pairs_across_the_interface": {"Al-Al": {"shortest_A": 2.65, "within_2.9_A": {"pairs_per_nm2": 28.9, "mean_A": 2.76}}, "Al-O": {"shortest_A": 3.69}}, "work_of_parting_one_layer_within_the_wire_J_m2": 1.67, "found_by": "learned potentials' searches over translations and the number of the wire's atoms, with the lowest forms relaxed in r²SCAN. The orientation and termination were chosen, and the interface was kept sharp."}, "in_the_perfect_crystal": [{"form": "in place of Al", "r²SCAN": {"site_without_the_guest": {"neighbours": "12 Al at a mean 2.82 Å", "Voronoi_volume_A3": 15.9}, "guest_to_neighbours_A": {"Al": [2.78, 2.78, 2.78, 2.78, 2.78, 2.78, 2.78, 2.78, 2.78, 2.78, 2.78, 2.78]}, "guest_Voronoi_volume_A3": 15.2, "largest_move_of_the_host_A": 0.04, "guest_Bader_charge_e": -0.79, "guest_Hirshfeld_moment_muB": 0.0}, "PBEsol": {"guest_Hirshfeld_moment_muB": 0.0}, "RPBE": {"guest_Hirshfeld_moment_muB": 0.0}}, {"form": "interstitial", "r²SCAN": {"nearest_site_of_the_clean_cell_A": 1.99, "guest_to_neighbours_A": {"Al": [2.3, 2.3, 2.3, 2.3, 2.3, 2.3]}, "guest_Voronoi_volume_A3": 12.1, "largest_move_of_the_host_A": 0.31, "guest_Bader_charge_e": -3.14, "guest_Hirshfeld_moment_muB": 0.0, "above_the_lowest_eV": 1.73}}], "at_the_interface": [{"form": "in place of Al, 1.0 Å from the plane (the roomiest site)", "such_places_per_nm2": 14.47, "r²SCAN": {"site_without_the_guest": {"neighbours": "11 Al at a mean 2.81 Å", "Voronoi_volume_A3": 16.8}, "guest_to_neighbours_A": {"Al": [2.56, 2.66, 2.71, 2.73, 2.73, 2.74, 2.76, 2.78, 2.81, 2.89, 2.91]}, "guest_Voronoi_volume_A3": 15.6, "largest_move_of_the_host_A": 0.14, "guest_Hirshfeld_moment_muB": 0.0, "segregation_energy_eV": -0.09}, "PBEsol": {"guest_Hirshfeld_moment_muB": 0.0}, "RPBE": {"guest_Hirshfeld_moment_muB": 0.0}}, {"form": "in place of Al, 3.3 Å from the plane (the tightest site)", "such_places_per_nm2": 14.47, "r²SCAN": {"site_without_the_guest": {"neighbours": "12 Al at a mean 2.82 Å", "Voronoi_volume_A3": 15.9}, "guest_to_neighbours_A": {"Al": [2.72, 2.73, 2.74, 2.75, 2.76, 2.78, 2.81, 2.81, 2.82, 2.82, 2.85, 2.85]}, "guest_Voronoi_volume_A3": 15.3, "largest_move_of_the_host_A": 0.05, "guest_Bader_charge_e": -0.81, "guest_Hirshfeld_moment_muB": 0.0, "segregation_energy_eV": 0.08}}, {"form": "interstitial, 0.4 Å from the plane, towards the Al2O3", "such_places_per_nm2": 4.82, "r²SCAN": {"nearest_site_of_the_clean_cell_A": 2.15, "guest_to_neighbours_A": {"Al": [2.35, 2.35, 2.35, 2.77, 2.85, 2.86, 2.87], "O": [2.61, 2.61, 2.61]}, "guest_Voronoi_volume_A3": 13.3, "largest_move_of_the_host_A": 0.2, "guest_Hirshfeld_moment_muB": 0.0, "segregation_energy_eV": 1.21}}, {"form": "interstitial, 2.0 Å from the plane", "such_places_per_nm2": 14.47, "r²SCAN": {"nearest_site_of_the_clean_cell_A": 1.45, "guest_to_neighbours_A": {"Al": [2.28, 2.31, 2.35, 2.39, 2.46, 2.56, 2.74, 2.81]}, "guest_Voronoi_volume_A3": 12.5, "largest_move_of_the_host_A": 0.86, "guest_Hirshfeld_moment_muB": 0.0, "segregation_energy_eV": 1.4}}], "lowest_form": {"segregation_energy_eV": {"r²SCAN": -0.09, "PBEsol": -0.1, "RPBE": -0.08}, "agreement": "The methods agree on the sign. In r²SCAN, PBEsol and RPBE the interface binds the guest. They span 0.02 eV, or 20% of the largest.", "second_code": "On the same structures and the relaxations' k-points, VASP's r²SCAN differs from our DFT code's by -0.001 eV, or 1.1% of the value."}, "cohesion": {"method": "The cell is parted between its two materials by 13 Å of vacuum, with a dipole correction, and relaxed. The change in the work of separation is the guest's energy on the faces less that in its lowest form at the interface (Rice and Wang's measure), so a positive one strengthens it and a negative one embrittles it. This is ideal brittle parting, with no plasticity, and it matters only as far as the guest gathers there. r²SCAN relaxed 4 of the potential's forms on the faces. The two materials stay joined at the cell's second interface.", "lab_check": "This sort missed its lab check, of the sign of a guest's effect on adhesion. With the guest in the lowest form that counted on either face, r²SCAN (in some cases r²SCAN+rVV10) had the right sign in 12 of 13 cases where it lowers a measured adhesion, and in 6 of 11 where it raises one (3 of 11 before we found values on oxides' faces unsound, and stopped counting them). With the guest kept on the wire's face those were 9 of 13 and 9 of 11. Most of the measurements are loose, and a bare face can be far more reactive than a real one.", "doubts": ["Some of these results are doubtful; see the notes after them."], "with_the_guest_on_the_face_of_the_wire": {"form": "in place of Al, 2.4 Å beneath the outermost plane of the face of Al", "r²SCAN": {"site_without_the_guest": {"neighbours": "12 Al at a mean 2.83 Å", "Voronoi_volume_A3": 16.0}, "guest_to_neighbours_A": {"Al": [2.73, 2.73, 2.74, 2.78, 2.78, 2.78, 2.79, 2.79, 2.79, 2.84, 2.85, 2.85]}, "guest_Voronoi_volume_A3": 15.3, "largest_move_of_the_host_A": 0.06, "guest_Bader_charge_e": -0.8, "guest_Hirshfeld_moment_muB": 0.0, "change_in_work_function_eV": -0.01, "segregation_energy_eV": 0.02}, "PBEsol": {"guest_Hirshfeld_moment_muB": 0.0}, "RPBE": {"guest_Hirshfeld_moment_muB": 0.0}, "change_in_work_of_separation_eV_per_guest": {"r²SCAN": 0.1, "PBEsol": 0.1, "RPBE": 0.08}, "at_this_coverage": {"r²SCAN": {"J_m2": 0.02, "percent_of_the_clean_work": 0.9}}, "agreement": "The methods agree on the sign. In r²SCAN, PBEsol and RPBE it raises the work of separation of the interface. They span 0.02 eV, or 20% of the largest."}, "with_the_guest_on_the_face_of_the_other_material": {"form": "added, 0.3 Å beyond the outermost plane of the face of Al2O3", "r²SCAN": {"guest_to_neighbours_A": {"Al": [2.37, 2.41, 2.43], "O": [2.89]}, "largest_move_of_the_host_A": 1.18, "guest_Bader_charge_e": -1.06, "guest_Hirshfeld_moment_muB": 0.06, "change_in_work_function_eV": 0.21, "segregation_energy_eV": 0.44}, "PBEsol": {"guest_Hirshfeld_moment_muB": 0.0}, "RPBE": {"guest_Hirshfeld_moment_muB": 0.0}, "change_in_work_of_separation_eV_per_guest": {"r²SCAN": 0.52, "PBEsol": 0.52, "RPBE": 0.33}, "at_this_coverage": {"r²SCAN": {"J_m2": 0.1, "percent_of_the_clean_work": 4.9}}, "agreement": "The methods agree on the sign. In r²SCAN, PBEsol and RPBE it raises the work of this parting, which isn't the easiest. They span 0.19 eV, or 37% of the largest."}, "notes_on_the_results": {"doubts": ["Relaxed again without the guest, the host of the form on the Al2O3 ends in another form, 1.22 eV below the clean parted cell in r²SCAN. The guest's energies there count from that host. If it takes that form only once the guest has gone, they're too high by as much.", "The clean Al parts more easily within itself, so this isn't where the joint would break, and its own atoms may also gain by staying on the other face.", "So its faces are metastable, and the value of a guest that disturbs them is unsure by up to about 2.2 eV."]}}, "structure": {"about": "The lowest form at the interface, relaxed in r²SCAN, in Å, from the guest outwards. The interface is normal to z.", "cell": [[8.475, 4.893, 0.0], [-8.475, 4.893, 0.0], [0.0, 0.0, 24.939]], "atoms": "Cu 0.00 0.00 0.00; Al -1.38 -0.71 2.04; Al 1.30 -2.31 0.08; Al 1.36 0.84 -2.19; Al -0.03 -1.58 -2.22; Al -1.39 2.34 0.10; Al 2.74 0.01 0.07; Al -1.43 0.84 -2.20; Al 1.31 2.45 0.08; Al -1.44 -2.42 0.04; Al -2.89 0.06 0.05; Al 1.43 -0.74 2.42; O -0.11 -1.49 3.34; O -1.41 0.75 3.36; O 1.53 0.94 3.37; Al 2.80 -1.60 -2.22; Al 2.84 1.69 2.10; Al -2.86 -1.60 -2.25; Al -0.03 3.31 -2.22; Al -2.85 1.69 2.43; Al 0.00 1.69 4.14; O -2.71 -1.50 3.37; O 2.82 -1.70 3.38; Al 2.80 -3.20 2.08; O -0.12 3.39 3.37; Al 1.39 -4.02 -2.22; Al 1.39 -0.77 -4.54; Al 0.02 -4.82 0.06; Al -1.43 -0.76 -4.54; Al 4.19 0.85 -2.23; Al -0.02 1.67 -4.53; Al -1.45 -4.04 -2.24; Al -4.21 -2.38 0.05; Al 2.78 3.28 -2.23; Al 4.26 -2.37 0.06; Al -4.26 0.86 -2.23; Al -2.82 -3.18 2.43; Al -1.42 -0.75 4.67; Al 0.00 -3.19 4.12; O 1.52 -3.95 3.37; O 4.13 0.95 3.38; O 2.82 3.19 3.37; O -0.01 0.20 5.50; Al -0.02 -3.22 -4.55; Al 5.58 0.07 0.06; O -4.36 0.95 3.37; Al 2.80 1.68 -4.54; Al -2.84 1.67 -4.55; Al -5.68 -0.02 0.06; Al 2.82 1.69 4.70; Al -4.24 -0.75 4.13; Al 4.23 -0.75 4.14; O -1.29 -2.45 5.50; O 1.29 2.44 5.51; O 1.29 -2.45 5.51; O -1.29 2.44 5.51; Al 2.80 -3.21 -4.55; O -2.95 -0.01 5.51; Al 4.22 -0.78 -4.54; O 2.94 0.00 5.51; Al -2.84 -3.22 -4.56; Al 5.65 -1.61 -2.22; Al -4.26 -0.77 -4.55; Al 2.82 -3.20 4.69; Al 1.41 -0.75 6.29; O 5.76 -1.50 3.37; Al -0.01 0.05 -6.86; Al -0.01 1.69 6.80; Al -2.83 1.69 6.29; O -0.01 -4.69 5.51; O 4.23 -2.24 5.51; O -4.24 -2.24 5.51; Al 7.05 -0.77 2.08; Al 1.40 -2.39 -6.86; Al -1.44 -2.40 -6.87; Al 2.80 0.05 -6.86; Al -2.84 0.06 -6.86; Al 1.40 2.50 -6.86; Al -1.44 2.49 -6.86; Al 0.00 -3.20 6.80; Al -7.07 -0.76 2.43; Al -2.83 -3.20 6.29; O 0.12 -1.50 7.64; O 5.53 -0.01 5.51; O 1.40 0.74 7.65; O -5.53 0.00 5.51; O 7.06 0.75 3.36; O -1.54 0.95 7.65; Al 4.23 -0.75 6.80; Al -4.24 -0.75 6.80; O 2.70 -1.50 7.65; O -2.83 -1.71 7.64; O 0.12 3.39 7.65; Al -0.02 -4.85 -6.86; Al 4.22 -2.40 -6.86; Al 7.04 -0.77 -4.54; Al -4.25 -2.40 -6.86; Al -7.08 -0.77 -4.55; Al 7.06 -0.75 4.70; Al -1.42 -0.75 8.42; O -1.53 -3.94 7.64; O -4.12 0.94 7.65; O -2.83 3.18 7.65; O 4.35 0.94 7.65; Al 5.64 0.05 -6.86; Al -5.68 0.05 -6.87; Al 2.82 1.69 8.42; Al 1.41 -0.76 8.95; Al 0.00 -1.60 -9.17; Al 1.37 0.87 -9.18; Al -1.41 0.89 -9.17; Al 2.82 -3.20 8.42; Al -7.07 -0.75 6.29; Al -2.83 1.69 8.95; O -5.77 -1.50 7.65; Al 2.83 -1.55 -9.17; Al -2.87 -1.58 -9.18; Al 0.00 3.29 -9.17; O -0.12 -0.02 9.78; Al -2.83 -3.20 8.95; Al -1.41 -4.00 -9.17; Al 1.37 -4.02 -9.18; Al -4.23 0.84 -9.17; O -1.43 -2.25 9.78; Al 4.24 0.84 -9.17; O -2.70 0.00 9.78; O 2.81 0.20 9.78; O 1.54 -2.45 9.78; O 1.54 2.45 9.78; O -1.43 2.65 9.78; O -7.07 0.74 7.64; Al -0.01 1.69 10.57; Al 5.61 -1.58 -9.18; Al -5.65 -1.55 -9.17; O 4.12 2.42 9.78; O 4.12 -2.47 9.78; Al 7.06 -0.75 8.42; Al -0.01 -3.20 10.57; Al -1.42 -0.76 11.09; O -5.67 0.20 9.78; O 5.77 0.00 9.78; Al 4.23 -0.76 10.57; Al -4.24 -0.76 10.57; Al -7.07 -0.76 8.95; Al -1.42 -0.76 -11.36; Al 2.82 1.69 11.09; Al 1.41 -0.76 -11.50; Al 2.82 1.69 -11.36; Al 2.82 -3.20 11.09; Al -0.01 1.69 -11.77; Al -2.83 1.69 -11.50; Al 2.82 -3.20 -11.36; Al -0.01 -3.20 -11.77; Al -2.83 -3.20 -11.50; Al 4.23 -0.76 -11.77; Al -4.24 -0.76 -11.77; O 8.35 -0.02 9.78; Al 7.06 -0.76 11.09; Al 7.06 -0.76 -11.36; Al -7.07 -0.76 -11.50"}, "run_times": ["relaxations with the learned potential PET-MAD, which propose the guest's sites, 3 runs (160 to 256 atoms): 137 to 393 s each on 16 vCPUs (AMD EPYC, Intel Xeon).", "r²SCAN relaxation in our DFT code, 18 runs (160 to 257 atoms): 101 to 578 s each on 8 vCPUs (AMD EPYC).", "r²SCAN single point, with a search for lower electronic states, in our DFT code, 3 runs (256 to 257 atoms): 139 to 177 s each on 32 vCPUs (AMD EPYC).", "PBEsol stresses of the perfect crystal, for its lattice, in our DFT code (1 atoms): 4 s on 16 vCPUs (AMD EPYC).", "PBEsol single point, with a search for lower electronic states, in our DFT code, 2 runs (256 atoms): 109 to 118 s each on 32 vCPUs (AMD EPYC).", "RPBE stresses of the perfect crystal, for its lattice, in our DFT code (1 atoms): 4 s on 16 vCPUs (AMD EPYC).", "RPBE single point, with a search for lower electronic states, in our DFT code, 2 runs (256 atoms): 104 s each on 32 vCPUs (AMD EPYC).", "r²SCAN single point, with a search for lower electronic states, in our DFT code, 6 runs (160 to 161 atoms): 178 to 687 s each on 16 vCPUs (AMD EPYC).", "PBEsol single point, with a search for lower electronic states, in our DFT code, 2 runs (160 atoms): 106 to 108 s each on 16 vCPUs (AMD EPYC).", "RPBE single point, with a search for lower electronic states, in our DFT code, 2 runs (160 atoms): 108 to 129 s each on 16 vCPUs (AMD EPYC).", "r²SCAN single point, with a search for lower electronic states, in our DFT code, 2 runs (160 atoms): 31 to 34 s each on one H200.", "r²SCAN single point, with a search for lower electronic states, in our DFT code, 2 runs (160 to 161 atoms): 34 to 78 s each on one H100.", "PBEsol single point, with a search for lower electronic states, in our DFT code, 3 runs (160 to 161 atoms): 21 to 25 s each on one H200.", "RPBE single point, with a search for lower electronic states, in our DFT code (160 atoms): 34 s on one H100.", "RPBE single point, with a search for lower electronic states, in our DFT code, 4 runs (160 to 161 atoms): 21 to 30 s each on one H200.", "PBEsol single point, with a search for lower electronic states, in our DFT code, 2 runs (160 atoms): 21 to 25 s each on one H100."]}